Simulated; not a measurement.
{"formula": "C6H15F4NS", "space_group": "P-1", "property": "effective masses", "method": {"name": "r²SCAN+rVV10 without spin–orbit coupling or phonons, as the bare bands' conductivity masses, averaged over each edge's carriers at 300 K", "program": "The DFT code and BoltzTraP2 26.3.1"}, "notes": ["A carrier's mass is the harmonic mean over directions.", "The distance to the next band is the least at one k-point, among the states within 0.1 eV of the edge.", "A density-of-states mass gives the effective density of states at 300 K, and can lie under the conductivity mass where a band isn't parabolic.", "Coordinates of k are in the reciprocal axes of the conventional cell.", "The remaining notes are on the crystal's structure and ground state.", "In a crystal of molecules, the gap in r²SCAN+rVV10 was typically 35 to 45% narrower than by G₀W₀ in our tests."], "structure": {"cell": {"a": 6.714, "b": 7.556, "c": 9.497, "alpha": 72.99, "beta": 80.6, "gamma": 72.95}, "sites": [["C", "2i", 0.0468, 0.4317, 0.2673], ["C", "2i", 0.1108, 0.1475, 0.7323], ["C", "2i", 0.1642, 0.4676, 0.6684], ["C", "2i", 0.1809, 0.935, 0.8077], ["C", "2i", 0.2734, 0.2358, 0.9043], ["C", "2i", 0.3899, 0.3638, 0.9336], ["H", "2i", 0.0485, 0.7949, 0.2235], ["H", "2i", 0.0423, 0.4319, 0.1529], ["H", "2i", 0.0891, 0.2826, 0.3316], ["H", "2i", 0.0758, 0.8659, 0.781], ["H", "2i", 0.1061, 0.1683, 0.614], ["H", "2i", 0.118, 0.2556, 0.9653], ["H", "2i", 0.1723, 0.4939, 0.272], ["H", "2i", 0.1558, 0.4705, 0.554], ["H", "2i", 0.1711, 0.907, 0.9278], ["H", "2i", 0.2807, 0.5426, 0.6669], ["H", "2i", 0.3058, 0.5153, 0.9041], ["H", "2i", 0.3395, 0.8685, 0.769], ["H", "2i", 0.3562, 0.0867, 0.9466], ["H", "2i", 0.4086, 0.3219, 0.0517], ["H", "2i", 0.4551, 0.6524, 0.1253], ["N", "2i", 0.2459, 0.2638, 0.7472], ["S", "2i", 0.4491, 0.8643, 0.3784], ["F", "2i", 0.2206, 0.9278, 0.47], ["F", "2i", 0.3303, 0.9713, 0.2156], ["F", "2i", 0.3931, 0.6758, 0.3747], ["F", "2i", 0.4479, 0.2665, 0.4572]], "relaxed_in": "r²SCAN+rVV10", "starting_structure": "a measured one from the Crystallography Open Database"}, "values": {"electron_mass_mₑ": 12, "electron_masses_by_direction_mₑ": {"at 9° from [1−1−1]": 7.7, "at 25° from [11−1]": 10, "at 24° from a": 35}, "electron_density_of_states_mass_mₑ": 11, "effective_density_of_conduction_states_at_300_K_per_cm3": 8.6e+20, "conduction_bottom_at": "near k = (0.27, 0.53, 0.38)", "distance_to_the_next_conduction_band_eV": 0.05, "hole_mass_mₑ": 18, "hole_masses_by_direction_mₑ": {"at 16° from the normal to the bc plane": 9.4, "at 20° from c": 27, "at 6° from b": 39}, "hole_density_of_states_mass_mₑ": 13, "effective_density_of_valence_states_at_300_K_per_cm3": 1.2e+21, "valence_top_at": "zone-boundary point k = (0, 0, 0.5)", "distance_to_the_next_valence_band_eV": 0.0}, "ground_state": {"method": "r²SCAN+rVV10", "program": "dft", "energy_above_hull_meV_per_atom": 220, "magnetic_order": "none"}, "notes_on_the_results": {"notes": ["The remaining notes are on the crystal's structure and ground state.", "Its volume ends 8% smaller than in the measured structure from which it began. The calculation leaves out thermal and zero-point expansion."], "on_the_method": {"known_error": "We have no test on crystals of molecules or on bands as narrow as its electrons' and holes', whose masses depend strongly on the functional, and whose real carriers often hop as small polarons."}}, "run_times": {"this_property": ["r²SCAN+rVV10 single point with band energies, 6 runs (54 atoms, 24 k-points): from 7 s (bands at 1 k-point) to 40 s (bands at 320 k-points) on 16 vCPUs, summing to 2.1 min.", "BoltzTraP2, band interpolation and Boltzmann transport (54 atoms, 4 bands, 325 irreducible k-points): 4 s on 4 vCPUs (AMD EPYC).", "Together these used 34 vCPU-minutes."]}}